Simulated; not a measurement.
{"formula": "Ca2Mo3O8", "space_group": "P-1", "property": "lattice thermal conductivity", "of": {"temperature_K": 300}, "method": {"name": "the phonons' Boltzmann equation with three-phonon, four-phonon and isotope scattering but none by spins, and wave-like tunnelling between branches, on forces from r²SCAN+U", "program": "The DFT code, phono3py 4.13 and FourPhonon 1.3, with our own scripts for the force constants", "known_error": "In our test of r²SCAN near 300 K on 44 crystals that are bonded in three dimensions, it lay typically 13% above single crystals' measured values and 50% above polycrystals', and one in ten was off by a factor of 2. None of those was a metal or a magnet, or held hydrogen."}, "notes": ["The crystal is taken as perfectly ordered, and any mixing of its elements on one kind of site, as in a solid solution, would usually lower the conductivity, and greatly if their masses differ widely.", "The conductivity is a mean over directions, for the perfect lattice as it is at 0 K, whether or not that survives to this temperature.", "The force constants were fitted to the forces in 142 randomly displaced supercells, with Born charges found by perturbation theory with PBEsol+U, on the crystal as relaxed in that, with a U of 4.38 eV on Mo.", "The forces are those of the ferrimagnetic state that was calculated, at 0 K. Heat that the spins carry is left out, and so is their scattering of phonons. That scattering would lower the lattice's part, above all where the spins are disordered. In our test at 300 K, MnF₂, MnO and MnTe, and NiO and Fe₂O₃ with a U, came out at 0.7 to 1.4 times their measured conductivities, but Cr₂O₃ at 3.4 times.", "The strongest bonds set the cubic forces' share, which says little of a loosely held atom.", "The carriers' medians are weighted by the heat that each mode carries, and that of the free path needn't be the product of the other two. These medians follow whichever modes still carry the heat, so more scattering can raise them.", "Branches are counted from the lowest at each wavevector.", "The phonons' mesh has 729 wavevectors, and a listed mode's share of the heat is that of all its equivalent wavevectors together. The modes nearest Γ also stand for the longer waves that the mesh misses, so their shares, and those of the lowest frequencies, depend on the mesh.", "Tunnelling between branches is in the conductivity, and is left out of the shares of the heat and of the medians.", "An element's sites are numbered in the order in which the structure lists them.", "The heat capacity and the diffusivity too are the vibrations' alone.", "Wavevectors q are in the reciprocal axes of the conventional cell.", "The remaining notes are on the crystal's structure and ground state.", "The gap in r²SCAN+U may be too narrow, but a U on Mo or W can also open a gap in a crystal that is really a metal.", "r²SCAN+U can choose the wrong magnetic order, or give one to a crystal that really has none.", "With a U, an order of the d orbitals can distort a crystal far more than it really does."], "caution": "The crystal's structure or ground state is in some doubt; see the notes after the results.", "values": {"conductivity_W_per_m_K": 7.7, "conductivity_by_axis_W_per_m_K": {"a": 7.2, "b": 10, "c": 6.5}, "principal_conductivities_W_per_m_K": [5.8, 6.8, 10], "isotopically_pure_conductivity_W_per_m_K": 7.8, "conductivity_in_100_nm_grains_W_per_m_K": 5.0, "conductivity_by_axis_within_one_100_nm_grain_W_per_m_K": {"a": 4.8, "b": 6.8, "c": 4.2}, "frequency_below_which_heat_is_carried_in_100_nm_grains_cm-1": {"50%": 88, "90%": 222}, "percent_of_heat_by_the_lowest_three_branches_in_100_nm_grains": 67, "lattice_thermal_diffusivity_mm2_per_s": 3.2, "isochoric_heat_capacity_MJ_per_m3_K": 2.39, "heat_carriers": {"median_free_path_nm": 38, "median_speed_km_per_s": 3.1, "median_lifetime_ps": 11, "percent_of_heat_capacity_that_carries_half_the_heat": 1.0}, "frequency_below_which_heat_is_carried_cm-1": {"50%": 68, "90%": 180}, "percent_of_heat_by_frequency_cm-1": {"0 to 50": 33, "50 to 100": 38, "100 to 150": 14, "150 to 200": 7, "200 to 250": 3, "250 to 300": 2, "over 300": 4}, "percent_of_heat_by_branch": {"1": 23, "2": 29, "3": 26, "4": 3, "5": 3, "6": 2, "7 to 39": 14}, "modes_that_carry_the_most_heat": [{"branch": 3, "at": "q = (0, 0, 1/9)", "equivalent_wavevectors": 2, "frequency_cm-1": 44, "speed_km_per_s": 6.0, "lifetime_ps": 50, "percent_of_heat": 2.7}, {"branch": 3, "at": "q = (0, 1/9, −1/9)", "equivalent_wavevectors": 2, "frequency_cm-1": 45, "speed_km_per_s": 6.7, "lifetime_ps": 37, "percent_of_heat": 2.5}, {"branch": 3, "at": "q = (0, 1/9, 0)", "equivalent_wavevectors": 2, "frequency_cm-1": 45, "speed_km_per_s": 6.8, "lifetime_ps": 33, "percent_of_heat": 2.2}, {"branch": 2, "at": "q = (0, 1/9, 0)", "equivalent_wavevectors": 2, "frequency_cm-1": 25, "speed_km_per_s": 4.0, "lifetime_ps": 77, "percent_of_heat": 1.9}, {"branch": 2, "at": "q = (0, 1/9, −1/9)", "equivalent_wavevectors": 2, "frequency_cm-1": 25, "speed_km_per_s": 3.7, "lifetime_ps": 90, "percent_of_heat": 1.8}, {"branch": 3, "at": "q = (1/9, 0, 0)", "equivalent_wavevectors": 2, "frequency_cm-1": 51, "speed_km_per_s": 6.5, "lifetime_ps": 24, "percent_of_heat": 1.7}, {"branch": 1, "at": "q = (0, 1/9, 0)", "equivalent_wavevectors": 2, "frequency_cm-1": 22, "speed_km_per_s": 3.6, "lifetime_ps": 84, "percent_of_heat": 1.6}, {"branch": 3, "at": "q = (1/9, −1/9, 0)", "equivalent_wavevectors": 2, "frequency_cm-1": 63, "speed_km_per_s": 6.5, "lifetime_ps": 22, "percent_of_heat": 1.4}], "heat_capacity_weighted_anharmonic_linewidth_percent_of_frequency": 1.6, "cubic_forces_at_classical_thermal_displacements_percent_of_harmonic": 17, "four_phonon_percent_of_heat_carrying_phonons_scattering": 4, "tunnelling_percent_of_conductivity": 4}, "structure": {"cell": {"a": 5.213, "b": 6.393, "c": 6.441, "alpha": 119.61, "beta": 107.75, "gamma": 90.31}, "sites": [["Ca", "2i", 0.1584, 0.7231, 0.4442], ["Mo", "1a", 0, 0, 0], ["Mo", "2i", 0.4926, 0.2627, 0.0075], ["O", "2i", 0.0988, 0.1048, 0.7779], ["O", "2i", 0.0991, 0.6765, 0.7897], ["O", "2i", 0.424, 0.0933, 0.2051], ["O", "2i", 0.438, 0.5913, 0.202]], "relaxed_in": "r²SCAN+U (U = 2.7 eV on Mo)", "starting_structure": "a calculated one from the Open Quantum Materials Database"}, "ground_state": {"method": "r²SCAN+U", "program": "dft", "energy_above_hull_meV_per_atom": 46, "magnetic_order": "ferrimagnetic", "kind_of_order_is_decided_in_this_method": false}, "notes_on_the_results": {"notes": ["The direction of the lowest principal value lies 4° from the normal to a and b.", "The conductivity would be 4% higher without four-phonon scattering, and unchanged in the relaxation-time approximation.", "Our own correction for the longest sound waves, which phono3py's mesh samples poorly, gives 13% of the conductivity.", "The grains' walls are taken to scatter every phonon. The conductivity in grains includes 0.30 W/(m K) of tunnelling, which was calculated again with the walls' scattering added to the modes' widths. The values by axis within one grain include tunnelling.", "Tunnelling isn't calculated again for the mean values without four-phonon scattering and with one isotope of each element, but is held at 0.30 W/(m K).", "By the fitted force constants, the lowest optical mode at Γ is 130 cm⁻¹, moving the atoms mostly along b, with 66% of its kinetic energy on Mo (40% on Mo2 and 26% on Mo1), 19% on Ca and 15% on O; and the lowest mode of the waves that double the cell, at q = (0, 0, 1/2), is 55 cm⁻¹, moving the atoms mostly along b, with 73% of its kinetic energy on Mo (58% on Mo2 and 15% on Mo1) and 25% on O. A mode can be low because its atoms are heavy, so these shares needn't show which atom is held most loosely.", "A separate calculation of its harmonic spectrum, by frozen waves, found no imaginary mode at its own wavevectors.", "The remaining notes are on the crystal's structure and ground state.", "The crystal's relaxation began in space group Cm with 13 atoms in the primitive cell, and didn't keep that symmetry.", "Learned potentials relaxed some other structures of this formula and put them higher, and DFT didn't calculate them, so one may still be lower.", "The magnetic order is undecided, since the lowest states are too close to rank with confidence.", "A U works against bonds between atoms of Mo or W, and favours moments in their place. In this crystal, atoms of Mo or W have moments, and their polyhedra share edges or faces. Not all such neighbours really bond. But if these do, their moments, their couplings and the gap may be false, and a form with shorter bonds may be more stable. An oxide may also seem much more stable than it is: of 36 with such moments, the U lowered the energy above the hull in 28, and by over 100 meV per atom in 11."]}, "run_times": {"this_property": ["Drawing of randomly displaced supercells: 2 s on 4 vCPUs (AMD EPYC).", "r²SCAN+U single point, 146 runs (spin-polarised): from 21 s (39 atoms, 12 k-points) to 3.5 min (65 atoms, 12 k-points) on 16 vCPUs (AMD EPYC), summing to 96 min.", "PBEsol+U single point (13 atoms, 64 k-points, spin-polarised): 22 s on 4 vCPUs (AMD EPYC).", "PBEsol+U search for the lowest filling of the orbitals, 2 runs (13 atoms, 3×3×3 k-mesh, spin-polarised, light settings): 8 to 80 s each on 4 vCPUs (AMD EPYC).", "PBEsol+U single point, 3 runs (13 atoms, spin-polarised): from 10 s (36 k-points, light settings) to 18 s (64 k-points) on 4 vCPUs (AMD EPYC), summing to 38 s.", "PBEsol+U relaxation, 2 runs (13 atoms, spin-polarised): 16 s (216 k-points, 2 steps) and 27 s (64 k-points, 10 steps) on 16 vCPUs (AMD EPYC).", "PBEsol+U single point with band energies, 3 runs (13 atoms, 216 k-points, spin-polarised): from 16 s (bands at 36 k-points) to 28 s (bands at 204 k-points) on 16 vCPUs (AMD EPYC), summing to 68 s.", "PBEsol+U DFPT permittivity and Born charges with their ground state (13 atoms, 96 k-points, further k-points of its own for the field's response, spin-polarised): 3.0 min on 4 vCPUs (Intel Xeon 6975P-C).", "phono3py and FourPhonon, phonon Boltzmann transport with three-phonon scattering and randomly sampled four-phonon processes, after a fit of force constants to given forces (13 atoms, 729 three-phonon q-points): 8.4 min on 16 vCPUs (AMD EPYC).", "Together these used 29 vCPU-hours."]}}